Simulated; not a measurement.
{"formula": "SrTe", "space_group": "Fm-3m", "property": "surface energy and band edges", "of": {"face": "(1 0 0)", "termination": "SrTe, with SrTe at 3.33 Å beneath it as cut"}, "method": {"name": "r²SCAN+rVV10 on a slab, with HSE06 for the band edges that are marked so", "program": "dft", "known_error": "In our tests on ten faces, ionisation energies were on average 0.4 eV off in HSE06 and 0.8 in r²SCAN, and up to 1.1 and 1.7 too low (MgO), and seven faces' affinities 0.3 and 0.4 eV off on average, and up to 0.9 and 1.2; the surface energy is untested."}, "notes": ["The cut breaks 9.0 Sr–Te (3.33 Å) bonds per nm², for the two new faces together.", "The slab is bare and stoichiometric. A learned potential (PET-OMat) chose its cut and starting positions, from which r²SCAN+rVV10 relaxed it, with its middle held. A reconstruction may have been missed.", "The remaining notes are on the crystal's structure and ground state.", "The gap in r²SCAN+rVV10 is typically 20 to 30% too narrow, by our tests.", "With spin–orbit coupling a gap in r²SCAN+rVV10 is usually too narrow, so it needn't be nearer the real one than the gap without."], "structure": {"cell": {"a": 6.666}, "sites": [["Sr", "4a", 0, 0, 0], ["Te", "4b", 0.5, 0.5, 0.5]], "relaxed_in": "r²SCAN+rVV10", "starting_structure": "a calculated one from the Materials Project", "slab": {"atoms": 14, "thickness_A": 23.3, "surface_cell": {"a": 4.71, "b": 4.71, "gamma": 90.0}}}, "values": {"surface_energy_J_per_m2": 0.43, "ionisation_energy_eV": 4.73, "electron_affinity_eV": 2.65, "ionisation_energy_hse06_eV": 4.92, "electron_affinity_hse06_eV": 2.48, "gap_at_face_eV": 2.08, "tensile_surface_stress_averaged_over_directions_N_per_m": 0.6, "outer_atoms_move_out_from_slab_middle_A": {"Sr": -0.09, "Te": 0.06}}, "measured": ["Measured on SrTe (Fm-3m): electron affinity 2.4 eV (temperature dependence of conductivity and thermionic emission)."], "ground_state": {"method": "r²SCAN+rVV10", "program": "dft", "energy_above_hull_meV_per_atom": 0, "magnetic_order": "none"}, "notes_on_the_results": {"notes": ["The values leave out spin–orbit coupling, which takes the crystal's gap from 2.08 to 1.81 eV, and can move both band edges."]}, "run_times": {"this_property": ["The learned potential PET-OMat, first guess at the structure, which DFT may not use (2 atoms): 15 s on 4 vCPUs (AMD EPYC).", "The learned potential PET-OMat, screening and relaxations of candidate slabs, 3 runs (at most 128 atoms): from 32 s (1 face) to 42 s (8 faces) on 16 vCPUs (AMD EPYC), summing to 1.8 min.", "r²SCAN+rVV10 relaxation in a fixed cell (10 atoms, 16 k-points, cell with vacuum, 4 steps): 17 s on 4 vCPUs (AMD EPYC).", "r²SCAN+rVV10 relaxation in a fixed cell, 9 runs (cell with vacuum): from 8 s (14 atoms, 16 k-points, 4 steps) to 73 s (56 atoms, 6 k-points, 4 steps) on 16 vCPUs (AMD EPYC), summing to 4.0 min.", "r²SCAN+rVV10 single point, 14 runs: from 5 s (2 atoms, 200 k-points) to 50 s (28 atoms, 4 k-points, cell with vacuum) on 4 vCPUs (AMD EPYC), summing to 4.5 min.", "r²SCAN+rVV10 single point, 6 runs (cell with vacuum): from 12 s (20 atoms, 16 k-points) to 53 s (40 atoms, 8 k-points) on 16 vCPUs (AMD EPYC), summing to 3.2 min.", "r²SCAN+rVV10 single point with band energies, 5 runs (cell with vacuum): from 9 s (14 atoms, 25 k-points, bands at 17 k-points) to 2.4 min (56 atoms, 8 k-points, bands at 14 k-points) on 16 vCPUs (AMD EPYC), summing to 4.6 min.", "r²SCAN+rVV10 single point with band energies (2 atoms, 5×5×5 k-mesh, bands at 1 k-point): 5 s on 4 vCPUs (AMD EPYC).", "HSE06 single point with band energies (2 atoms, 5×5×5 k-mesh, bands at 1 k-point): 4 s on 16 vCPUs (AMD EPYC).", "HSE06 single point, 5 runs (cell with vacuum): from 35 s (10 atoms, 9 k-points) to 16 min (28 atoms, 4 k-points) on 16 vCPUs (AMD EPYC), summing to 36 min.", "Together these used 14 vCPU-hours.", "These runs were for 5 cuts of its faces together."]}}